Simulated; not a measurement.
{"formula": "BaAu6Bi2", "space_group": "Immm", "property": "electric field gradients and quadrupole couplings", "method": {"name": "r²SCAN+rVV10", "program": "dft", "known_error": "These runs use's own PAW data, which differ from the ground state's."}, "notes": ["Spin–orbit coupling is left out, which can move the gradients at and beside Au and Bi. In our tests it moved some heavy elements' by next to nothing, and Bi's in Bi₂Se₃ by over half."], "caution": "Some of these results are doubtful; see the notes after them.", "values": {"sites": {"Ba": {"Vzz_1e21_V_per_m2": -6.7, "asymmetry": 0.68, "isotope": "137Ba", "quadrupole_coupling_size_MHz": 38.2, "highest_NQR_line_MHz": 20.5}, "Au1": {"Vzz_1e21_V_per_m2": -30.0, "asymmetry": 0.37, "isotope": "197Au", "quadrupole_coupling_size_MHz": 397, "highest_NQR_line_MHz": 203}, "Au2": {"Vzz_1e21_V_per_m2": -16.1, "asymmetry": 0.15, "isotope": "197Au", "quadrupole_coupling_size_MHz": 213, "highest_NQR_line_MHz": 107}, "Bi": {"Vzz_1e21_V_per_m2": 41.3, "asymmetry": 0.5, "Vzz_axis": "along a", "isotope": "209Bi", "quadrupole_coupling_size_MHz": 421, "highest_NQR_line_MHz": 68.8}}}, "structure": {"cell": {"a": 4.306, "b": 7.399, "c": 13.87}, "sites": [["Ba", "2a", 0, 0, 0], ["Au", "4h", 0, 0.1859, 0.5], ["Au", "8l", 0, 0.302, 0.3163], ["Bi", "4j", 0.5, 0, 0.3592]], "relaxed_in": "r²SCAN+rVV10", "starting_structure": "a calculated one from the Alexandria database"}, "ground_state": {"method": "r²SCAN+rVV10", "program": "dft", "energy_above_hull_meV_per_atom": 121, "magnetic_order": "none"}, "notes_on_the_results": {"notes": ["The gradients are for atoms at rest. Vzz is the tensor's principal value of largest size. A coupling is the size of eQVzz/h, for the isotope's tabulated quadrupole moment Q (Stone, IAEA, INDC(NDS)-0833, 2021, and for Bi arXiv:2503.19488). A site's number counts its element's sites in the structure's order.", "By Löwdin's projections in the DFT code, Bi's p orbital along the axis of Vzz holds 1.03 electrons, and the two across it 1.16 each on average. These counts move charge from anions to cations, so they compare only between sites with like neighbours, and to about 0.03 electron. In our tests an imbalance of under 0.2 electron followed the gradient poorly.", "The gradient at Au1 and Au2 is less sure than the known error says. Those of linear gold(I) were 11 to 38% too small, and those of square-planar gold(III) up to 1.9 mm/s off, most of all where the measured one is near zero.", "At Ba, Au1 and Au2, a coarser mesh of k-points may change the gradient by up to a quarter, or by 0.04 × 10²¹ V/m² where it is small."]}, "run_times": {"this_property": ["r²SCAN+rVV10 single point with electric field gradients (9 atoms, 2,000 k-points): 23 s on 16 vCPUs (Intel Xeon).", "r²SCAN+rVV10 single point with electric field gradients on a coarser k-mesh as a check (9 atoms, 960 k-points): 39 s on 4 vCPUs (Intel Xeon).", "r²SCAN+rVV10 single point (9 atoms, 432 k-points): 17 s on 16 vCPUs (Intel Xeon).", "Together these used 13 vCPU-minutes."]}}